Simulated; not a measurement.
{"formula": "PCl3", "space_group": "Pnma", "property": "electric field gradients and quadrupole couplings", "method": {"name": "r²SCAN+rVV10", "program": "dft", "known_error": "In our tests on 74 crystals, 83 quadrupole couplings of various elements lay typically 10% from the measured ones, and within 25% four times in five, though small ones can be far off."}, "notes": ["The gradients are for atoms at rest. Vzz is the tensor's principal value of largest size. A coupling is the size of eQVzz/h, for the isotope's tabulated quadrupole moment Q (Stone, IAEA, INDC(NDS)-0833, 2021). A site's number counts its element's sites in the structure's order.", "The remaining notes are on the crystal's structure and ground state.", "In a crystal of molecules, the gap in r²SCAN+rVV10 was typically 35 to 45% narrower than by G₀W₀ in our tests."], "values": {"sites": {"P": {"Vzz_1e21_V_per_m2": -11.4, "asymmetry": 0.01}, "Cl1": {"Vzz_1e21_V_per_m2": 26.4, "asymmetry": 0.04, "Vzz_axis": "towards a neighbouring P", "isotope": "35Cl", "quadrupole_coupling_size_MHz": 52.2, "highest_NQR_line_MHz": 26.1}, "Cl2": {"Vzz_1e21_V_per_m2": 26.3, "asymmetry": 0.06, "Vzz_axis": "towards a neighbouring P", "isotope": "35Cl", "quadrupole_coupling_size_MHz": 51.9, "highest_NQR_line_MHz": 26.0}}}, "structure": {"cell": {"a": 7.79, "b": 9.331, "c": 6.063}, "sites": [["P", "4c", 0.0133, 0.25, 0.0744], ["Cl", "4c", 0.1994, 0.25, 0.8329], ["Cl", "8d", 0.096, 0.0805, 0.2646]], "relaxed_in": "r²SCAN+rVV10", "starting_structure": "a calculated one from the Materials Project"}, "ground_state": {"method": "r²SCAN+rVV10", "program": "dft", "energy_above_hull_meV_per_atom": 0, "magnetic_order": "none"}, "notes_on_the_results": {"notes": ["By Löwdin's projections, Cl1's p orbital along the axis of Vzz holds 1.42 electrons, and the two across it 1.92 each on average; Cl2's p orbital along the axis of Vzz holds 1.42 electrons, and the two across it 1.92 each on average. These counts move charge from anions to cations, so they compare only between sites with like neighbours, and to about 0.03 electron. In our tests such counts followed large changes of a gradient, but not always those of about 10%."]}, "run_times": {"this_property": ["r²SCAN+rVV10 single point with electric field gradients (16 atoms, 90 k-points): 7 s on 16 vCPUs (AMD EPYC).", "r²SCAN+rVV10 single point (16 atoms, 90 k-points): 10 s on 16 vCPUs (AMD EPYC).", "Together these used 4.5 vCPU-minutes."]}}